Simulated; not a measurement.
{"formula": "MnWO4", "space_group": "P2/c", "property": "relaxed structure and ground state", "method": {"name": "BLYP", "program": "dft", "in_general": "The crystal is relaxed with density functional theory in a plane-wave PAW code, using BLYP, a GGA functional, with spin. DFT starts from a learned potential's guess (PET-MAD or PET-OMat) where that lies near the starting structure, and from the starting structure too where the guess goes far. A few collinear magnetic orders are tried wherever a moment survives, and the relaxation keeps the starting symmetry unless such an order lowers it. All this is at 0 K, for perfectly ordered crystals, without zero-point energy, spin–orbit coupling, a Hubbard U or long-range dispersion forces."}, "structure": {"cell": {"a": 4.835, "b": 5.896, "c": 5.066, "beta": 91.07}, "sites": [["Mn", "2e", 0, 0.1785, 0.25], ["W", "2f", 0.5, 0.6775, 0.25], ["O", "4g", 0.2453, 0.1308, 0.6013], ["O", "4g", 0.2878, 0.3925, 0.0607]], "relaxed_in": "BLYP", "starting_structure": "a measured one from the Crystallography Open Database", "before_relaxation": {"space_group": "P2/c", "cell": {"a": 4.828, "b": 5.761, "c": 4.997, "beta": 91.14}, "sites": [["Mn", "2e", 0, 0.1849, 0.25], ["W", "2f", 0.5, 0.68, 0.25], ["O", "4g", 0.25, 0.125, 0.608], ["O", "4g", 0.289, 0.398, 0.059]]}}, "values": {"volume_Å3_per_atom": 12.03, "density_g_per_cm3": 6.96, "formation_energy_eV_per_atom": -2.123, "band_gap_eV": 1.37, "least_direct_gap_eV": 1.44, "magnetic_order": "antiferromagnetic", "net_spin_moment_μB_per_formula_unit": 0.0, "largest_atomic_spin_moment_μB": 4.0}, "measured": ["Measured at an unlisted temperature: a = 4.828 Å, b = 5.761 Å, c = 4.997 Å and β = 91.14° (Zeitschrift für Kristallographie 207, 193, 1993; COD 9013908). The relaxed volume is 3.9% larger. In the measured cell, the relaxed fractional coordinates put every atom within 0.06 Å of its measured place."], "notes_on_the_results": {"notes": ["Relaxed MnWO₄: space group P2/c, 12 atoms in the primitive cell, 12.03 Å³ per atom, 6.96 g/cm³", "Neighbours: Mn has 6 O (2 at 2.12, 2 at 2.14 and 2 at 2.31 Å) [MnO₆ octahedron, angles 76 to 107°]. W has 6 O (2 at 1.82, 2 at 1.94 and 2 at 2.18 Å) [WO₆ octahedron, uneven bonds, angles 74 to 103°]. O1 has 1 W at 1.82 Å and 2 Mn at 2.14 and 2.31 Å. O2 has 2 W at 1.94 and 2.18 Å and 1 Mn at 2.12 Å. The shortest W–W distance is 3.29 Å, Mn–Mn 3.29 Å and Mn–W 3.57 Å.", "Formation energy: −2.123 eV per atom, from α-Mn (space group I-43m, taken as ferrimagnetic, unlike the real metal), bcc W (space group Im-3m) and O₂ molecules.", "Magnetism: antiferromagnetic, with no net moment. Spins are opposed in half of the Mn–Mn pairs at 3.29 Å and in half at 4.56 Å. The moments within atomic spheres, whose radii are about 0.4 of each atom's shortest bond and so grow with it, are Mn ±4.00 μB.", "This is the lowest state found from 14 collinear starts. On the structure relaxed from parallel spins, rougher runs with fewer k-points give the states these energies in meV per Mn, by the share of Mn–Mn pairs that are opposed: this order (half at 3.32 Å and half at 4.85 Å), −36; none at 3.32 Å and all at 4.85 Å, −35; half at 3.32 Å and none at 4.85 Å, −31; all at 3.32 Å and all at 4.85 Å, −31; parallel, 0. With each relaxed and with the full k-points, this state lies 38 meV per Mn below parallel spins. The list leaves out further states, from −31 up.", "Band gap (BLYP): 1.37 eV, indirect. The least direct gap is 1.44 eV. That is in the zone of the magnetic cell, which is 4 times as large as the crystal's primitive cell and folds its bands."]}, "run_times": {"this_calculation": ["BLYP single point, 15 runs (spin-polarised): from 9 s (12 atoms, 96 k-points, light settings) to 1.7 min (12 atoms, 256 k-points) on 4 vCPUs (Intel Xeon), summing to 7.0 min.", "BLYP single point, 8 runs (spin-polarised): from 7 s (24 atoms, 45 k-points, light settings) to 43 s (48 atoms, 64 k-points) on 16 vCPUs, summing to 2.5 min.", "BLYP relaxation, 3 runs (spin-polarised): from 27 s (24 atoms, 36 k-points, 7 steps) to 5.7 min (48 atoms, 18 k-points, 7 steps) on 16 vCPUs (Intel Xeon), summing to 6.8 min.", "BLYP single point with band energies, 3 runs (48 atoms, 64 k-points, spin-polarised): from 56 s (bands at 17 k-points) to 1.8 min (bands at 49 k-points) on 16 vCPUs (AMD EPYC), summing to 4.2 min.", "Together these used 4.0 vCPU-hours."]}}